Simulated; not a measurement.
{"formula": "CaZn2Al2", "space_group": "I4/mmm", "property": "phonon spectrum", "method": {"name": "harmonic phonons by finite displacements in r²SCAN", "program": "The DFT code for the forces and phonopy 4.13 for the interpolation, with our own scripts for the force constants and sums", "known_error": "In our tests on crystals that r²SCAN makes metals without moments, the entropy at 298 K was typically 2% from the measured one and at worst 13% too low (13 crystals), the highest optical frequency at Γ, without any longitudinal shift, typically 4% and at worst 14% (14), and the zone's boundary wasn't tested."}, "notes": ["The force constants are from frozen waves at 10 distinct wavevectors, on a superlattice that is at least 11 Å across.", "The electrons are smeared by 0.15 eV, which weakens any anomaly that comes from the Fermi surface.", "The sums over the modes are given whether or not the crystal survives to each temperature, and leave out anharmonicity, thermal expansion and the electrons' part.", "The k-points can move a metal's low modes far: in our tests a denser mesh raised one by half in one metal, and made a large imaginary one real in another.", "An instability that the Fermi surface causes between the calculated wavevectors could be missed, as could a weak one to a uniform strain.", "The Debye temperature is that of a Debye spectrum with the same mean frequency, and can lie far from the usual one, which rests on the sound waves.", "The dispersion's lines are in the reciprocal axes of the conventional cell, and run from Γ up to the wave that doubles the primitive cell. A point with * is interpolated, which is least sure for the lowest branches, and can make a real mode imaginary.", "Wavevectors q are in the reciprocal axes of the conventional cell."], "structure": {"cell": {"a": 4.11, "c": 11.241}, "sites": [["Ca", "2a", 0, 0, 0], ["Zn", "4e", 0, 0, 0.3908], ["Al", "4d", 0, 0.5, 0.25]], "relaxed_in": "r²SCAN", "starting_structure": "a calculated one from the Materials Project"}, "values": {"has_imaginary_modes": false, "highest_frequency_cm-1": 296, "optical_frequencies_at_gamma_cm-1": [123, 123, 152, 176, 176, 219, 222, 222, 223, 244, 275, 275], "frequencies_at_zone_boundary_cm-1": {"q = (0, 0, 1)": [88, 88, 98, 98, 133, 161, 161, 173, 173, 221, 221, 225, 254, 277, 277], "q = (1/2, 1/2, 0)": [93, 109, 118, 127, 147, 150, 169, 174, 189, 205, 207, 249, 254, 288, 293], "q = (1/2, 0, 1/2)": [94, 101, 112, 116, 137, 151, 161, 162, 198, 242, 246, 259, 260, 266, 275]}, "dispersion_cm-1": {"(ζ, 0, 0)": {"ζ = 0": [0, 0, 0, 123, 123, 152, 175, 175, 219, 222, 222, 223, 244, 275, 275], "ζ = 1/4*": [67, 67, 95, 119, 123, 147, 169, 170, 200, 229, 236, 252, 252, 273, 276], "ζ = 1/2": [95, 102, 112, 122, 130, 153, 162, 162, 200, 242, 245, 260, 261, 265, 276], "ζ = 3/4*": [88, 99, 100, 101, 147, 157, 164, 169, 188, 220, 235, 242, 253, 276, 282], "ζ = 1": [88, 88, 98, 98, 133, 161, 161, 173, 173, 221, 221, 225, 254, 277, 277]}, "(ζ, ζ, 0)": {"ζ = 0": [0, 0, 0, 123, 123, 152, 175, 175, 219, 222, 222, 223, 244, 275, 275], "ζ = 1/8*": [41, 49, 77, 120, 125, 148, 169, 176, 209, 212, 236, 243, 250, 270, 280], "ζ = 1/4": [71, 83, 116, 123, 131, 144, 166, 176, 198, 208, 247, 252, 256, 272, 287], "ζ = 3/8*": [88, 102, 117, 127, 142, 145, 171, 181, 183, 207, 223, 252, 253, 288, 289], "ζ = 1/2": [93, 109, 118, 127, 147, 150, 169, 174, 189, 205, 207, 249, 254, 288, 293]}, "(0, 0, ζ)": {"ζ = 0": [0, 0, 0, 123, 123, 152, 175, 175, 219, 222, 222, 223, 244, 275, 275], "ζ = 1/4*": [26, 26, 40, 122, 122, 154, 175, 175, 212, 222, 222, 225, 248, 276, 276], "ζ = 1/2": [51, 51, 78, 116, 116, 157, 174, 174, 198, 221, 221, 227, 254, 277, 277], "ζ = 3/4*": [74, 74, 107, 107, 112, 159, 173, 173, 179, 221, 221, 226, 255, 277, 277], "ζ = 1": [88, 88, 98, 98, 133, 161, 161, 173, 173, 221, 221, 225, 254, 277, 277]}}, "density_of_states": {"bin_width_cm-1": 20, "percent_of_modes": [0, 0, 1, 2, 8, 13, 8, 8, 13, 6, 5, 6, 15, 7, 7]}, "mean_frequency_cm-1": 182, "mean_frequency_by_element_cm-1": {"Ca": 159, "Zn": 145, "Al": 232}, "debye_temperature_of_the_mean_frequency_K": 350, "widest_gap_cm-1": 0, "zero_point_energy_meV_per_atom": 33.9, "vibrational_free_energy_meV_per_atom": {"50 K": 34, "100 K": 31, "200 K": 14, "298 K": -13, "600 K": -139, "1000 K": -365}, "vibrational_entropy_J_per_K_mol_atoms": {"50 K": 2.2, "100 K": 9.2, "200 K": 21.9, "298 K": 30.9, "600 K": 47.7, "1000 K": 60.3}, "isochoric_heat_capacity_J_per_K_mol_atoms": {"50 K": 5.7, "100 K": 14.6, "200 K": 21.4, "298 K": 23.2, "600 K": 24.5, "1000 K": 24.8}, "isochoric_specific_heat_at_298_K_J_per_g_K": 0.517, "mean_on_site_force_constant_N_per_m": {"Ca": 62, "Zn": 94, "Al": 90}, "rms_displacement_along_one_axis_at_298_K_Å": {"Ca": 0.097, "Zn": 0.093, "Al": 0.091}, "rms_displacement_along_one_axis_at_0_K_Å": {"Ca": 0.053, "Zn": 0.046, "Al": 0.055}, "rms_displacement_by_axis_at_298_K_Å": {"Ca": {"c": 0.103, "perpendicular to c": 0.093}, "Zn": {"c": 0.086, "perpendicular to c": 0.096}, "Al": {"c": 0.094, "perpendicular to c": 0.09}}}, "ground_state": {"method": "r²SCAN", "program": "dft", "energy_above_hull_meV_per_atom": 0, "magnetic_order": "none"}, "notes_on_the_results": {"notes": ["The zone's boundary is listed only where a wave doubles the cell. The softest mode there has 70% of its kinetic energy on Zn and 30% on Al, and moves the atoms mostly perpendicular to c.", "The spectrum has no gap wider than 6 cm⁻¹."]}, "run_times": {"this_property": ["r²SCAN single point (5 atoms, 1,152 k-points): 12 s on 4 vCPUs (AMD EPYC).", "r²SCAN single point, 35 runs: from 13 s (5 atoms, 1,152 k-points) to 68 s (20 atoms, 288 k-points) on 16 vCPUs (AMD EPYC), summing to 22 min.", "phonopy, phonon spectrum and thermal properties from given force constants (5 atoms): 2 s on 4 vCPUs (Intel Xeon).", "phonopy, phonon density of states from given force constants (5 atoms): 2 s on 4 vCPUs (AMD EPYC).", "phonopy, phonon dispersion from given force constants (5 atoms): 1 s on 4 vCPUs (AMD EPYC).", "Together these used 6.0 vCPU-hours."]}}